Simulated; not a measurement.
{"formula": "Ce7Ir3", "space_group": "P6_3mc", "property": "phonon-limited electrical resistivity", "method": {"name": "An attempt at harmonic phonons and their coupling to each spin's electrons by linear response in PBEsol, without spin–orbit coupling", "program": "dft", "known_error": "It leaves out magnons and disorder of the spins, and in our tests it gave 0.24 to 0.79 times the measured resistivities of seven magnets that are ordered at 300 K, and Fe's current a polarisation of 21%, against 77% measured in a film (arXiv:2412.20531), but no crystal in those tests has f electrons among its bands."}, "notes": ["It's in PBEsol since we don't run r²SCAN's linear response on magnets.", "The remaining notes are on the crystal's structure and ground state.", "r²SCAN leaves the 4f electron of trivalent Ce at the Fermi level, which can make an insulator a metal. A partly filled 4f shell has several states in r²SCAN, and a calculation can end in one that is up to 0.1 eV per atom above the lowest.", "r²SCAN can give a metal moments that are too large, or that the real one lacks, and can choose the wrong order."], "caution": "The crystal's structure or ground state is in some doubt; see the notes after the results.", "values": {"resistivity_300K_microohm_cm": null}, "structure": {"cell": {"a": 9.911, "c": 6.279}, "sites": [["Ce", "2b", "1/3", "2/3", 0], ["Ce", "6c", 0.1266, 0.8734, 0.2229], ["Ce", "6c", 0.4623, 0.5377, 0.5106], ["Ir", "6c", 0.1881, 0.8119, 0.7596]], "relaxed_in": "r²SCAN", "starting_structure": "a calculated one from the Materials Project"}, "ground_state": {"method": "r²SCAN", "program": "dft", "energy_above_hull_meV_per_atom": 0, "magnetic_order": "ferrimagnetic", "kind_of_order_is_decided_in_this_method": false}, "notes_on_the_results": {"notes": ["No value is given. PBEsol loses its moments, so the response would be of another state than the ground state's. Either state may be the real one. PBEsol treats the f electrons of Ce as ordinary band electrons, which is wrong where they are nearly localised.", "The remaining notes are on the crystal's structure and ground state.", "The magnetic order is undecided, since the lowest states are too close to rank with confidence.", "In its magnetic order, a distortion strains the crystal by up to 0.8% and shifts atoms by up to 0.09 Å, which is averaged out in the structure that is given."]}, "run_times": {"this_property": ["PBEsol single point (20 atoms, 24 k-points, spin-polarised): 79 s on 4 vCPUs (Intel Xeon).", "PBEsol single point (20 atoms, 175 k-points, spin-polarised): 3.9 min on 16 vCPUs (Intel Xeon).", "PBEsol relaxation, 2 runs (20 atoms): 84 s (175 k-points, 2 steps) and 3.2 min (72 k-points, spin-polarised, 11 steps) on 16 vCPUs (Intel Xeon).", "Together these used 2.3 vCPU-hours."]}}